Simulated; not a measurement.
{"formula": "YPt2Si2", "space_group": "I4/mmm", "property": "optical response and colour of a metal", "method": {"name": "r²SCAN", "program": "dft", "known_error": "In our tests on 21 metals, its reflectance near 633 nm missed the measured one by 4 percentage points in the median, but by 19 to 28 in copper, TiN and AuAl₂, and in an earlier test by 38 in VN."}, "notes": ["The spectrum is that of independent particles, without local fields or spin–orbit coupling. The free electrons' damping isn't calculated, but taken as 0.1 eV. The transitions between bands are smeared by 0.1 eV, and their lifetimes, which would smooth peaks and dips, are left out.", "A reflectance is a flat surface's at normal incidence, and the colour is that of its mirror reflection in daylight. They and ε are means over polarisations. The film is free-standing and has that mean ε, and the sunlight is AM1.5G. The sphere is far smaller than the wavelength, and a value for a range is a mean over photon energy.", "The lowest plasmon is taken as the first energy at which ε₁ rises through zero with an ε₂ under 2, or under 5 if that zero is sharp. The strongest peak of energy loss can lie far higher. Over 8 eV ε₁ often grazes zero, so the plasmon can be many eV wide, and another zero could have counted. Its energy hasn't been tested against measurement.", "The remaining notes are on the crystal's structure and ground state.", "A real form can lie above another if it is made at high pressure or temperature. DFT can also misrank two forms, as r²SCAN puts rutile above anatase, and hcp Co above bcc."], "caution": "The crystal's structure or ground state is in some doubt; see the notes after the results.", "structure": {"cell": {"a": 4.172, "c": 9.828}, "sites": [["Y", "2a", 0, 0, 0], ["Pt", "4d", 0, 0.5, 0.25], ["Si", "4e", 0, 0, 0.3814]], "relaxed_in": "r²SCAN", "starting_structure": "a calculated one from the Materials Project"}, "values": {"unscreened_plasma_energy_of_free_electrons_eV": 5.19, "least_unscreened_plasma_energy_over_polarisations_eV": 4.77, "polarisation_of_plasmon_and_onset": "along c", "lowest_plasmon_eV": 15.12, "interband_onset_eV": null, "reflectance_percent": {"450 nm": 42, "550 nm": 50, "633 nm": 51, "650 nm": 53}, "permittivity_at_633_nm": {"ε1": -2.7, "ε2": 12}, "interband_ε2": {"0.5 eV": 41, "0.75 eV": 41, "1 eV": 30, "1.25 eV": 22, "1.5 eV": 19, "2 eV": 12, "3 eV": 10, "5 eV": 8.1}, "plasmonic_quality_−ε1/ε2_at_633_nm": 0.23, "colour_CIELAB": {"L*": 76, "a*": -2, "b*": 7, "C*": 7}, "sunlight_absorbed_by_an_opaque_piece_percent": 41, "daylight_through_a_10_nm_film_percent": 34, "width_of_hyperbolic_range_eV": 0.0, "absorption_of_a_small_sphere_in_water_um2_per_um3": {"400 to 700 nm": 22, "700 to 1350 nm": 5.8}, "mean_interband_ε2_from_800_to_2500_nm": 30}, "ground_state": {"method": "r²SCAN", "program": "dft", "energy_above_hull_meV_per_atom": 73, "magnetic_order": "none"}, "notes_on_the_results": {"notes": ["The DFT code found the electrons' ground state again for the spectrum, with its own PAW datasets, at the structure that an earlier build had relaxed. The spectrum's ε₁ includes, at each photon energy, the part from the empty bands above those that are summed, and from the atoms' cores where their datasets allow that.", "The free electrons' plasma energy is 5.19 eV (4.8 across c and 5.9 along c). The plasmon is given for light polarised along c, where the crystal conducts best. That polarisation's ε₁ first rises through zero at 2.79 eV, but with an ε₂ of 5.4 that is too damped to count as a plasmon. The lowest zero that is sharp, or has little loss, is the plasmon at 15.12 eV.", "Up to 8 eV, the mean ε₂ of the transitions between bands has a local peak of 8.7 at 4.1 eV. For light polarised along c, the ε₂ of the transitions between bands is already over 1 at 0.3 eV, the lowest energy that is looked at, so no onset is given. A clear window, in which it stays under 1 just above the plasmon, is looked for only where the plasmon lies under 5 eV.", "At 633 nm, by axis, ε is −0.58 + 12i across c and −7.0 + 11i along c. Depending on the polarisation, it reflects 47% across c and 60% along c, a contrast of 14 points by the unrounded values.", "The absorption of a small sphere of it in water has no strong, clear peak between 0.5 and 5 eV, but rises to 46 μm² per μm³ by 5 eV. The sphere's plasmon needs ε₁ near −3.5 and a small ε₂.", "From 1.99 eV to 2.79 eV, ε₁ is negative for one polarisation and positive for another, and that is the widest of several such stretches. But to count as hyperbolic it has to be larger in size than ε₂ in both, and no such range is 0.05 eV wide. Within that stretch it comes nearest at 2.24 eV, where ε is 2.6 + 14i across c and −6.1 + 8.6i along c.", "ε₁ only grazes zero at the plasmon of 15.12 eV, so a small change in ε₁ would remove that crossing. At energies just above the plasmon it stays under 0.02, and it turns negative again at 15.26 eV. Its widest positive stretch after that is from 16.69 eV to the spectrum's end, at 24.00 eV.", "The remaining notes are on the crystal's structure and ground state.", "The crystal lies 73 meV per atom above another structure of this formula, one from the Materials Project in space group P4/nmm."]}, "run_times": {"this_property": ["r²SCAN single point with independent-particle optics (5 atoms, 864 k-points, 42 empty bands, k·p interpolation between the k-points): 29 s on 16 vCPUs (Intel Xeon)."]}}